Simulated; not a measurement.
{"formula": "Ca4ReN5", "space_group": "I4", "property": "spin–orbit splittings at the band edges", "method": {"name": "r²SCAN with spin–orbit coupling", "program": "dft", "known_error": "In our tests on 11 semiconductors with no atom heavier than tellurium, r²SCAN's split-off energies were typically 5% under the measured ones (in Carrier and Wei, arXiv:cond-mat/0403409), while its gaps are usually too narrow, and its spin splittings have had only one test against measurement (Sakano et al., arXiv:1205.3005)."}, "notes": ["The bands, and so the gap, were made self-consistent with spin–orbit coupling, with no atom moved.", "Coordinates of k are in the reciprocal axes of the conventional cell.", "The remaining notes are on the crystal's structure and ground state.", "The gap in r²SCAN is typically 20 to 30% too narrow, by our tests."], "structure": {"cell": {"a": 7.404, "c": 5.045}, "sites": [["Ca", "8c", 0.1052, 0.3012, 0], ["Re", "2a", 0, 0, 0.4392], ["N", "2a", 0, 0, 0.0853], ["N", "8c", 0.0821, 0.2534, 0.5083]], "relaxed_in": "r²SCAN", "starting_structure": "a calculated one from the Alexandria database"}, "values": {"r²SCAN_gap_without_the_coupling_eV": 1.82, "r²SCAN_gap_with_the_coupling_eV": 1.72, "valence_top_at": "near k = (0, 0, 0.04)", "conduction_bottom_at": "near k = (0.01, 0.73, 0.24)", "valence_spin_splitting_meV": 21, "valence_spin_splitting_coefficient_α_eV_Å": 0.2, "conduction_spin_splitting_meV": 100}, "ground_state": {"method": "r²SCAN", "program": "dft", "energy_above_hull_meV_per_atom": 0, "magnetic_order": "none"}, "notes_on_the_results": {"notes": ["Without the coupling, neither edge is a threefold level that lies clear of the other bands, so no split-off energy is given.", "Spins at the valence edge: the band's two branches lie 21 meV apart. The edge lies 0.052 Å⁻¹ from Γ, where time reversal makes them meet, and 5.9 meV higher than the band there. Near Γ they part by 2αk, with a linear coefficient α of 0.20 eV Å along [0 0 1] and next to nothing across it. The spins keep mostly to one axis, along [0 0 1]. Their component along it makes up 100% of their squared length, with each direction of k weighted by its splitting squared. But the spin–orbit field that splits the branches keeps less to one axis than the spins do, since they follow it more fully along some axes than along others. The field's share, which is the largest α² over the sum of α² along α's three principal axes, is 91%, and counts as the overall share. Rashba's pattern makes up 0% of the spins' squared length, with the same weights.", "Spins at the conduction edge: the band's two branches lie 101 meV apart. The edge is a valley away from the k-points at which time reversal makes them meet, so it has no linear coefficient. Of such points the band comes nearest to the edge at the zone-boundary point k = (1, 0, 0), 100 meV higher, near which its branches part by 2αk, with α of 0.42 eV Å across [0 0 1] and next to nothing along it."]}, "run_times": {"this_property": ["r²SCAN+SOC single point with band energies (10 atoms, 81 k-points, with a search for the band edges over many further k-points): 14 s on 16 vCPUs (AMD EPYC)."]}}